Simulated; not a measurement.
{"formula": "Y4RhZn2Al", "space_group": "R-3m", "property": "surface energy and work function", "of": {"face": "(0 0 0 1)", "terminations": ["half a plane of Zn, with Y at 0.73 Å beneath it as cut", "half a plane of Zn, with Y at 1.27 Å beneath it as cut"]}, "method": {"name": "r²SCAN on a slab", "program": "dft", "known_error": "In our r²SCAN tests, work functions were 0.2 eV too low on average and up to 0.7 (37 faces of 16 crystals), and five elements' mean surface energies within 21% of measurement; compounds' are untested."}, "notes": ["The surface stress is rough: in our test on one face of a metal, it went from 0.8 to 1.9 N/m with the mesh and the thickness.", "The cut leaves half of one plane on each side, and a face that ends in a whole plane can have very different values.", "The cut breaks 18.4 Y–Zn (2.98 to 3.16 Å), 13.8 Y–Y (3.52 Å), 4.6 Y–Al (3.16 Å) and 4.6 Y–Rh (2.91 Å) bonds per nm², for the two new faces together.", "The slab's two sides differ, so its energy and stress are their means, and any pair of numbers is in the order of the terminations.", "The slab is bare and stoichiometric. A learned potential (PET-OMat) chose its cut and starting positions, from which r²SCAN relaxed it, with its middle held. A reconstruction may have been missed, and no other thickness was tried."], "structure": {"cell": {"a": 5.004, "c": 24.413}, "sites": [["Y", "6c", 0, 0, 0.1193], ["Y", "6c", 0, 0, 0.3706], ["Rh", "3a", 0, 0, 0], ["Zn", "6c", 0, 0, 0.2439], ["Al", "3b", 0, 0, 0.5]], "relaxed_in": "r²SCAN", "starting_structure": "a calculated one from the Alexandria database", "slab": {"atoms": 32, "thickness_A": 16.3, "surface_cell": {"a": 5.0, "b": 8.67, "gamma": 90.0}}}, "values": {"mean_surface_energy_J_per_m2": 1.33, "work_function_eV": [3.29, 3.19], "mean_tensile_surface_stress_averaged_over_directions_N_per_m": 1.8, "outer_atoms_move_out_from_slab_middle_A": [{"Zn": -0.24}, {"Zn": -0.33}]}, "ground_state": {"method": "r²SCAN", "program": "dft", "energy_above_hull_meV_per_atom": 28, "magnetic_order": "none"}, "notes_on_the_results": {"notes": ["Another cut of this face gives 1.28 J/m², as the mean of its two sides."]}, "run_times": {"this_property": ["The learned potential PET-OMat, first guess at the structure, which DFT may not use (8 atoms): 9 s on 4 vCPUs (AMD EPYC).", "The learned potential PET-OMat, screening and relaxations of candidate slabs, 4 runs (at most 112 atoms): from 23 s (1 face) to 3.6 min (14 faces) on 16 vCPUs, summing to 5.2 min.", "r²SCAN relaxation in a fixed cell, 5 runs (cell with vacuum, 5 steps): from 25 s (16 atoms, 64 k-points) to 93 s (24 atoms, 64 k-points) on 16 vCPUs (Intel Xeon), summing to 5.6 min.", "r²SCAN single point, 9 runs: from 17 s (16 atoms, 121 k-points, cell with vacuum) to 1.8 min (48 atoms, 44 k-points, cell with vacuum) on 16 vCPUs (Intel Xeon), summing to 9.1 min.", "r²SCAN single point (8 atoms, 968 k-points): 48 s on 4 vCPUs (Intel Xeon).", "Together these used 5.4 vCPU-hours.", "These runs were for 5 cuts of its faces together."]}}